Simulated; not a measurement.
{"material": "amorphous In₆₁Ga₂₄Sn₁₅ oxide", "family": "amorphous oxide semiconductors", "design": {"base": "In", "second": "Sn", "second_percent": 15, "third": "Ga", "third_percent": 24, "fourth": null, "fourth_percent": 0}, "nominal_atomic_percent": {"Ga": 9.32, "In": 23.69, "O": 61.17, "Sn": 5.83}, "method": "One cell of this glass, which learned potentials quenched from the melt and DFT then relaxed. One cell's values scatter about the glass's. Springs kept the hot anions from pairing. So fast a quench leaves more disorder than a real glass has, and the composition may really crystallise or unmix. VASP then calculated the cells in r²SCAN+rVV10 at one k-point, without spin. A cell counts as relaxed if no force is over 0.15 eV/Å. A learned potential proposes how the ions follow a strain or a field, and directions in which it slides are pinned. That can leave one cell's modulus a fifth too high. The moduli are Voigt's averages, an upper bound. Neighbours are counted within 1.32 times the cation's usual distance to its three nearest anions, and their means are over the cations. The mean bond length averages each kind of bond's median. The formation energy is from the elements' crystals and molecules, whose runs had their own cutoff and k-meshes, with no correction. The electrons' responses are plain r²SCAN's. The spectrum is of independent electrons on a finer mesh, with the empty bands raised by HSE06's shift. Tauc's line is fitted where α is 30,000 to 200,000 per cm, and no gap is given where it ends well below the cells' lowest transitions. The index is at 633 nm, from ε∞ in a finite field, with that spectrum's dispersion.", "check_against_measurements": {"summary": "Against measurements on dense films and bulk glasses of oxides and oxynitrides, this method's mean error, and its root-mean-square error in a change, were: density 1% low and 5% (45 cases); Young's modulus 18% low and 21% (29 cases); index 1% high and 3% (34 cases); dielectric constant κ 3% low and 37% (76 cases); Tauc gap 13% low and 23% (31 cases, and 1 with no value). Over amorphous materials of all sorts, they were 1% high and 2% for 50 bond lengths, and 1% high and 13% for 53 coordination numbers. No formation energy or thermal conductivity was compared.", "properties": {"density": {"bar": "met", "least_change_taken_as_resolved": "12%"}, "Young's modulus": {"bar": "missed, with an error in a change of 21% (23% among films), against a bar of 11% and 64% for predicting no change", "least_change_taken_as_resolved": "26%"}, "refractive index": {"bar": "missed, with an error in a change of 4.1% among films, against a bar of 3.5% and 19% for predicting no change", "least_change_taken_as_resolved": "7%"}, "dielectric constant κ": {"bar": "missed, with an error in a change of 37% (45% among films), against a bar of 15% and 90% for predicting no change", "least_change_taken_as_resolved": "57%"}, "mean bond length": {"bar": "missed, with an error in a change of 2.7% among films, against a bar of 2% and 22% for predicting no change", "least_change_taken_as_resolved": "4%"}, "mean coordination number": {"bar": "missed, with an error in a change of 13% (15% among films), against a bar of 10% and 69% for predicting no change", "least_change_taken_as_resolved": "17%"}}}, "atoms_in_the_cell": {"Ga": 9, "In": 25, "O": 63, "Sn": 6}, "density_g_per_cm3": 6.606, "youngs_modulus_gpa": 124.065, "mean_coordination": 5.575, "mean_bond_length_angstrom": 2.104, "formation_energy_ev_per_atom": -1.838, "bulk_modulus_gpa": 105.77, "shear_modulus_gpa": 47.553, "failures": [], "structure_from_the_learned_potential": {"cubic_cell_side_angstrom": 10.938, "positions_angstrom": {"Ga": [[6.612, 5.03, 6.321], [6.35, 8.053, 7.807], [2.67, 4.918, 6.697], [3.957, 10.608, 0.894], [4.717, 2.816, 6.448], [1.197, 7.12, 4.974], [8.217, 10.105, 8.195], [1.221, 1.828, 0.25], [0.57, 6.394, 8.179]], "In": [[8.749, 5.081, 8.519], [1.518, 10.27, 2.825], [10.475, 10.021, 5.617], [4.789, 9.093, 3.783], [2.007, 3.409, 2.699], [9.524, 7.672, 9.935], [7.249, 1.699, 0.978], [9.951, 7.664, 2.486], [7.904, 10.2, 3.473], [2.128, 4.654, 9.975], [4.32, 5.206, 4.006], [5.661, 4.887, 10.372], [10.077, 1.944, 3.076], [1.538, 1.507, 6.172], [10.38, 1.873, 8.609], [7.004, 2.498, 8.645], [3.257, 7.787, 7.074], [10.103, 4.691, 0.407], [4.69, 10.806, 6.769], [3.376, 1.79, 9.104], [2.095, 7.005, 1.741], [8.405, 1.975, 5.887], [0.932, 9.575, 8.464], [8.875, 7.271, 5.903], [6.789, 9.219, 0.027]], "O": [[5.138, 1.734, 7.975], [5.422, 0.699, 1.505], [8.333, 1.004, 7.801], [6.362, 9.888, 7.512], [4.835, 7.316, 8.48], [8.742, 8.609, 0.78], [9.863, 9.824, 9.368], [0.98, 8.302, 6.46], [10.521, 1.194, 10.663], [8.584, 5.872, 10.488], [10.372, 2.665, 6.569], [0.649, 3.146, 4.253], [2.47, 5.397, 3.031], [4.625, 4.675, 6.196], [2.867, 6.4, 5.464], [3.951, 3.779, 9.763], [2.483, 6.013, 8.198], [6.809, 2.349, 3.023], [4.904, 9.781, 10.42], [1.406, 2.507, 9.334], [4.139, 9.076, 5.731], [3.014, 8.847, 0.992], [9.688, 6.845, 7.87], [4.747, 7.12, 3.142], [3.585, 10.65, 2.895], [1.37, 8.147, 3.434], [6.08, 4.913, 1.621], [8.632, 5.032, 6.324], [2.763, 3.088, 6.768], [0.769, 5.241, 6.593], [8.953, 3.41, 4.269], [2.878, 8.998, 8.741], [6.428, 2.928, 10.557], [6.097, 10.721, 4.282], [1.019, 1.418, 2.149], [3.971, 3.105, 3.231], [7.624, 8.447, 9.126], [8.99, 3.37, 1.644], [6.532, 8.913, 2.271], [0.181, 0.254, 7.378], [9.238, 8.723, 4.135], [1.157, 3.686, 0.789], [4.351, 1.41, 5.302], [0.635, 7.757, 9.492], [8.931, 9.247, 6.695], [10.445, 6.334, 4.58], [5.766, 7.155, 0.087], [1.068, 0.097, 4.703], [2.816, 0.424, 7.542], [0.036, 9.574, 1.589], [6.635, 4.774, 8.376], [2.834, 0.878, 0.026], [8.956, 3.195, 9.271], [3.109, 6.282, 0.036], [0.094, 6.401, 1.313], [6.703, 3.02, 6.368], [0.139, 5.032, 9.445], [8.795, 0.518, 2.008], [7.768, 0.107, 10.537], [6.829, 6.98, 6.393], [9.2, 0.592, 4.61], [8.205, 6.261, 2.641], [6.404, 5.046, 4.375]], "Sn": [[5.033, 1.381, 3.387], [6.393, 6.878, 1.997], [3.868, 8.004, 10.206], [9.64, 10.48, 0.378], [7.576, 4.239, 2.949], [10.383, 4.377, 5.397]]}}, "structure_relaxed_by_dft": {"cubic_cell_side_angstrom": 10.946, "positions_angstrom": {"Ga": [[6.624, 5.029, 6.33], [6.362, 8.057, 7.81], [2.685, 4.916, 6.709], [3.962, 10.621, 0.891], [4.728, 2.81, 6.452], [1.203, 7.102, 4.97], [8.221, 10.116, 8.203], [1.219, 1.837, 0.251], [0.573, 6.424, 8.162]], "In": [[8.762, 5.081, 8.536], [1.525, 10.276, 2.824], [10.485, 10.021, 5.624], [4.79, 9.1, 3.778], [2.004, 3.413, 2.71], [9.541, 7.683, 9.938], [7.252, 1.704, 0.978], [9.949, 7.67, 2.484], [7.912, 10.213, 3.489], [2.123, 4.671, 9.98], [4.319, 5.221, 4.017], [5.661, 4.882, 10.375], [10.082, 1.942, 3.07], [1.537, 1.508, 6.169], [10.383, 1.873, 8.616], [7.009, 2.487, 8.659], [3.268, 7.793, 7.078], [10.109, 4.704, 0.409], [4.673, 10.806, 6.785], [3.369, 1.808, 9.098], [2.099, 7.009, 1.747], [8.413, 1.972, 5.886], [0.953, 9.605, 8.472], [8.886, 7.277, 5.908], [6.797, 9.227, 0.033]], "O": [[5.142, 1.723, 7.985], [5.429, 0.713, 1.506], [8.339, 1.008, 7.803], [6.36, 9.897, 7.512], [4.843, 7.313, 8.487], [8.753, 8.617, 0.781], [9.88, 9.842, 9.373], [0.981, 8.271, 6.485], [10.523, 1.196, 10.675], [8.587, 5.885, 10.501], [10.378, 2.671, 6.579], [0.661, 3.14, 4.277], [2.462, 5.402, 3.041], [4.63, 4.675, 6.204], [2.888, 6.403, 5.464], [3.948, 3.793, 9.752], [2.488, 6.023, 8.207], [6.817, 2.352, 3.036], [4.914, 9.788, 10.429], [1.399, 2.515, 9.342], [4.143, 9.079, 5.727], [3.015, 8.856, 0.998], [9.685, 6.855, 7.872], [4.741, 7.123, 3.131], [3.59, 10.666, 2.897], [1.371, 8.154, 3.437], [6.088, 4.91, 1.619], [8.645, 5.03, 6.336], [2.765, 3.079, 6.799], [0.781, 5.255, 6.578], [8.962, 3.413, 4.272], [2.895, 9.008, 8.751], [6.425, 2.929, 10.566], [6.1, 10.735, 4.287], [1.025, 1.424, 2.158], [3.975, 3.114, 3.24], [7.631, 8.457, 9.141], [9.001, 3.377, 1.646], [6.542, 8.917, 2.281], [0.176, 0.254, 7.373], [9.247, 8.727, 4.14], [1.155, 3.703, 0.793], [4.34, 1.404, 5.307], [0.642, 7.781, 9.49], [8.934, 9.253, 6.696], [10.448, 6.325, 4.572], [5.765, 7.156, 0.085], [1.082, 0.078, 4.711], [2.799, 0.419, 7.553], [0.026, 9.595, 1.602], [6.645, 4.77, 8.381], [2.832, 0.879, 0.014], [8.96, 3.193, 9.289], [3.107, 6.288, 0.04], [0.093, 6.413, 1.31], [6.706, 3.011, 6.366], [0.131, 5.05, 9.444], [8.793, 0.517, 2.008], [7.768, 0.112, 10.537], [6.838, 6.985, 6.387], [9.221, 0.589, 4.614], [8.211, 6.264, 2.646], [6.407, 5.047, 4.378]], "Sn": [[5.037, 1.388, 3.391], [6.395, 6.878, 1.995], [3.876, 8.009, 10.216], [9.644, 10.49, 0.377], [7.584, 4.244, 2.953], [10.39, 4.374, 5.403]]}}, "run_times": ["melt and quench on the learned potential PET-MAD-S 1.6 (with VASP's single points, to correct its pressure), 6 runs (98 to 103 atoms): 2,667 to 4,791 s each on 16 vCPUs (AMD EPYC).", "r²SCAN+rVV10 relaxation in VASP, 6 runs (98 to 103 atoms): 847 to 8,630 s each on 16 vCPUs (AMD EPYC).", "r²SCAN response to a field in VASP, 4 runs (98 to 100 atoms): 2,553 to 4,151 s each on 16 vCPUs (AMD EPYC).", "r²SCAN+rVV10 force constants in VASP, 4 runs (98 to 100 atoms): 1,319 to 2,201 s each on 16 vCPUs (AMD EPYC, Intel Xeon).", "r²SCAN+rVV10 elastic constants in VASP, 6 runs (98 to 103 atoms): 2,571 to 6,974 s each on 16 vCPUs (AMD EPYC, Intel Xeon).", "HSE06 levels in VASP, 4 runs (98 to 100 atoms): 224 to 446 s each on 16 vCPUs (AMD EPYC).", "r²SCAN optical spectrum in VASP, 4 runs (98 to 100 atoms): 1,171 to 2,461 s each on 16 vCPUs (AMD EPYC, Intel Xeon)."]}